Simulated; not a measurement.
{"formula": "Cs3K2CuSb2", "space_group": "R-3m", "property": "band gap", "method": {"name": "HSE06, without phonons or spin–orbit coupling, but for the values that name the coupling", "program": "dft", "known_error": "In our tests on 80 compounds of Cu or Ag, HSE06 missed the measured gap by 0.35 eV on average, and was usually too narrow."}, "notes": ["The change that spin–orbit coupling makes to the gap is from HSE06 made self-consistent with it.", "Coordinates of k are in the reciprocal axes of the conventional cell."], "structure": {"cell": {"a": 6.176, "c": 28.264}, "sites": [["Cs", "3a", 0, 0, 0], ["Cs", "6c", 0, 0, 0.142], ["K", "6c", 0, 0, 0.2854], ["Cu", "3b", 0, 0, 0.5], ["Sb", "6c", 0, 0, 0.4118]], "relaxed_in": "r²SCAN+rVV10", "starting_structure": "a calculated one from the Open Quantum Materials Database"}, "values": {"band_gap_eV": 1.88, "gap_type": "indirect", "valence_top_at": "zone-boundary point k = (0, 0, 1.5)", "conduction_bottom_at": "Γ", "least_direct_gap_eV": 2.15, "least_direct_gap_at": "zone-boundary point k = (0, 0, 1.5)", "band_gap_with_spin_orbit_eV": 1.71, "least_direct_gap_with_spin_orbit_eV": 1.98}, "ground_state": {"method": "r²SCAN+rVV10", "program": "dft", "energy_above_hull_meV_per_atom": 0, "band_gap_eV": 1.67, "band_gap_with_spin_orbit_eV": 1.54, "magnetic_order": "none"}, "run_times": {"this_property": ["HSE06 single point with band energies, 2 runs (8 atoms): 8 s (16 k-points, bands at 1 k-point) and 16 s (32 k-points, bands at 2 k-points) on 16 vCPUs (AMD EPYC).", "HSE06+SOC single point with band energies (8 atoms, 16 k-points, bands at 1 k-point): 47 s on 16 vCPUs (AMD EPYC).", "Together these used 19 vCPU-minutes."]}}